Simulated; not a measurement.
{"formula": "CuGaTeS", "space_group": "Cc", "property": "point defect", "of": {"defect": "S on Te's site"}, "method": {"name": "HSE06 supercell at one k-point, with the atoms held where r²SCAN left them after a search in PBEsol, and corrected for its size", "program": "VASP 6.6.1, with our DFT code for the band gap and the permittivities, and pydefect 0.10.1 for the correction"}, "notes": ["Charges from +2 to −2 were calculated, in a supercell of 48 atoms whose images lie 10.6 Å apart. There, at one mean-value k-point, away from Γ, VASP relaxed 17 defect structures with PBEsol, and then, with r²SCAN, the best at each charge that the defect held. A relaxation stops, often at its first step in the second functional, once it is predicted to gain under 4 meV more in the first or 8 meV in the second, and that gain is counted. One that runs out of steps may have up to 50 meV left. The size correction (after Kumagai and Oba) uses a static permittivity of 11.8 to 12.9 by axis.", "An electron that might trap itself beside it wasn't sought. Only the nearest neighbours are listed, so longer bonds may be left out.", "The remaining notes are on the crystal's structure and ground state.", "r²SCAN puts Cu's and Ag's filled d levels too high, so such a compound's gap is typically 0.6 to 1.1 eV too narrow, and can close."], "structure": {"cell": {"a": 8.021, "b": 8.025, "c": 6.854, "beta": 124.91}, "sites": [["Cu", "4a", 0, 0.1517, 0], ["Ga", "4a", 0.0433, 0.3916, 0.4996], ["Te", "4a", 0.1456, 0.1189, 0.7502], ["S", "4a", 0.1524, 0.3752, 0.2495]], "relaxed_in": "r²SCAN", "starting_structure": "a calculated one from the Open Quantum Materials Database"}, "values": {"host_band_gap_eV": 1.62, "stable_charges": [0], "transition_levels": []}, "ground_state": {"method": "r²SCAN", "program": "our DFT code", "energy_above_hull_meV_per_atom": 40, "magnetic_order": "none"}, "notes_on_the_results": {"notes": ["VASP then ran HSE06 on two of the defect's structures and on the perfect cell, with the atoms held. Those are the states that were stable in r²SCAN or might become so, and the hybrid hasn't tested any other charge. The valence-band top is the perfect cell's highest level, moved by r²SCAN's step from its k-point to the true top, and the gap of 1.6 eV is HSE06's by our DFT code. These values leave out spin–orbit coupling, which narrows the ground state's gap by 0.03 eV.", "The defect is neutral at every Fermi level, with no level found in the gap. No positive state was found to be stable in the gap. No negative state was found to be stable in the gap (though the crossing (0/−1) lies only 0.47 eV inside the conduction band).", "Counting from the valence-band top, the study from r²SCAN's energies, in the same gap, has no level in the gap.", "At a charge of 0, it has 2 Cu at 2.33 to 2.38 Å and 2 Ga at 2.38 Å, where Te had 2 Cu at 2.59 Å and 2 Ga at 2.61 Å."], "on_the_method": {"known_error": "This sort of defect wasn't checked systematically, but donors' levels deeper than 0.1 eV were 0.3 eV from measured ones on average, and anion vacancies' 0.5 eV."}}, "run_times": {"this_property": ["Our DFT code, r²SCAN single point (8 atoms, 60 k-points): 13 s on 4 vCPUs (AMD EPYC).", "Our DFT code, HSE06 single point with band energies (8 atoms, 80 k-points, bands at 4 k-points): 2.7 min on 16 vCPUs (AMD EPYC).", "Our DFT code, r²SCAN single point with band energies (8 atoms, 5×5×5 k-mesh, bands at 4 k-points): 18 s on 4 vCPUs (AMD EPYC).", "Our DFT code, r²SCAN DFPT Γ-point phonons, permittivity and Born charges with their ground state (8 atoms, 128 k-points, further k-points of its own for the field's response): 3.0 min on 16 vCPUs (AMD EPYC).", "pydefect, finite-size charge corrections, 16 runs: 2 to 3 s each on 4 vCPUs (AMD EPYC), summing to 37 s.", "Its runs, timed or not, include those on the perfect crystal, and the semilocal search for the defect's structures."]}}